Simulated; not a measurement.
{"subject": "Diffusion of one Cl adatom on Ag(100)", "series": ["Adatoms on Ag(100), in which the adatom changes", "Cl adatoms on metals' fcc (100) faces, in which the substrate's metal changes"], "substrate": "The cell has Ag₈₀ and one adatom, in 11.53 × 11.53 Å at 90°, and is 23.7 Å high. It was cut from the fcc crystal (a = 4.077 Å in r²SCAN+rVV10), with close-packed rows along x, and its lowest 32 atoms are held. The clean slab was relaxed in each semilocal method, also from one random shake, which found nothing lower by over 0.02 eV. No other reconstruction was tried, whatever the real face does.", "method": {"r²SCAN+rVV10": "Plane-wave PAW in the DFT code, with a cutoff of 450 eV (the middle of a smooth one), 3 × 3 k-points centred on Γ, Gaussian smearing of 0.15 eV extrapolated to zero, and a dipole correction. Sites and saddles were run without spin, unless a test of each found a lower magnetic state. Each site and saddle is converged to 0.03 eV/Å on DFT's own forces, and each saddle's DFT curvature along its path is negative or nearly zero, unless a doubt says otherwise. Forces had an SCF tolerance of 1e-6 eV an atom, which is looser than the default. Each energy had the default, and the program's search for lower electronic states.", "PBEsol": "Converged in the same way at its own lattice constant (-0.6%), with a cutoff of 420 eV. Its points began at r²SCAN+rVV10's, and it had no search of its own for other sites or paths.", "RPBE": "Converged in the same way at its own lattice constant (+3.3%), with a cutoff of 420 eV. Its points began at r²SCAN+rVV10's, and it had no search of its own for other sites or paths.", "search": "The learned potential PET-MAD-S v1.6.0, corrected to this case's 6 r²SCAN+rVV10 points, proposed the structures. From 4 unlike places it found 1 site and traced 1 path between sites. Exchange with the surface's atoms isn't covered. Every energy here is DFT's, but which sites a saddle joins, and the stability of each point in other directions, rest on that corrected potential.", "left_out": "The energies have no zero-point or thermal part, and no spin–orbit coupling. The cell is neutral, and the surface has no defects but those named."}, "known_errors": ["Against 87 measured barriers on flat faces, mostly of metals, r²SCAN+rVV10's median error is 26% (0.08 eV), more often too high than too low, which misses our mark of 20%. Between cases that share an adatom or a substrate and differ by over 0.1 eV, it has the right order in 169 of 186 pairs, with a mean error of 47% of the mean difference. The measurements have errors too, and those of different laboratories sometimes differ severalfold. On the 67 that all three have, the median errors are 25% in r²SCAN+rVV10, 26% in PBEsol and 19% in RPBE.", "Against 26 measured adsorption energies of metal atoms, nearly all on metals, r²SCAN+rVV10's median error is 26% (0.53 eV; always guessing the measured median gives 15%), and it binds too strongly in 21. That misses our mark of 10%.", "A harder search from other starts, begun on another potential, was made for 24 random cases of this sort. It changed none of 31 barriers by over 0.03 eV, and 2 more had a value in only one of the searches. Rearranged structures are only met by chance, and it met one over 0.1 eV below the usual search's lowest in 1 of those cases. In one its lowest site was 1.6 eV (20%) higher.", "In 15 random cases on flat metals, two more layers with a finer k-mesh and more vacuum changed barriers by a mean of 0.01 eV (2% of their mean size) and at most 0.03 eV, and adsorption energies by a mean of 0.04 eV (1% or less of their mean size) and at most 0.14 eV. In 1 case the larger cell gave no barrier. In one more the two cells' lowest sites were unlike structures, 2.8 eV apart.", "In 11 random cases on flat metals, a wider cell changed barriers by a mean of 0.01 eV (3% of their mean size) and at most 0.07 eV, and adsorption energies by a mean of 0.04 eV (1% of their mean size) and at most 0.11 eV. In one more the two cells' lowest sites were unlike structures, 1.1 eV apart."], "meanings": "An adsorption energy is from the clean slab and the free atom, and is negative where the atom binds. A barrier for hopping is the highest saddle on the lowest route that was found from the adatom's lowest site to a copy of it, less that site's energy. A structure counts as rearranged, and not as a site, if an atom of the slab has left its place, or if the adatom lies over 2 Å below where it would touch the slab from above (by covalent radii).", "energies_eV": {"barrier for hopping, in the easiest direction": {"r²SCAN+rVV10": 0.155, "PBEsol": 0.142, "RPBE": 0.051}, "adsorption energy": {"r²SCAN+rVV10": -3.465, "PBEsol": -3.388, "RPBE": -2.786}}, "agreement_between_methods": ["The barrier for hopping spans 0.104 eV among these 3 methods, or 90% of their mean size.", "The adsorption energy spans 0.679 eV among these 3 methods, or 21% of their mean size.", "They agree on the sign of each energy that more than one of them gives."], "rates_per_second": {"about": "At 25, 100, 250 and 400 °C, for crossing one copy of that saddle from the site that its barrier counts from, by transition-state theory with no tunnelling or recrossing. Every method takes r²SCAN+rVV10's prefactors, which treat the adatom alone, on a held slab, as a quantum harmonic oscillator. The prefactors haven't been checked against measurements, and an error of 0.1 eV in a barrier changes a rate 49-fold at 25 °C and 5.6-fold at 400 °C.", "hopping, in the easiest direction": {"prefactor": "1.1e12, 1.1e12, 1.2e12, 1.2e12 (from vibrations of 2.4, 2.4 and 5.1 THz at the site, and 4.0 and 6.3 THz across the saddle)", "note": "The barrier is under 3 kT from 25 °C in RPBE, and from 400 °C in r²SCAN+rVV10 and PBEsol. The motion is then no longer by separate hops, and the rate is only a scale.", "r²SCAN+rVV10": "2.7e9, 9.2e9, 3.7e10, 8.0e10", "PBEsol": "4.5e9, 1.4e10, 4.9e10, 1.0e11", "RPBE": "1.6e11, 2.3e11, 3.7e11, 4.8e11", "fastest_over_slowest": "57, 25, 10, 6"}}, "routes_in_r²SCAN+rVV10": {"barrier for hopping, in the easiest direction": "Routes of this height span the whole plane. On the corrected potential one of them has 1 move, of 2.9 Å, and advances by (0.0, 2.9) Å."}, "sites_and_saddles_in_r²SCAN+rVV10": {"lowest site": {"place": "a fourfold hollow", "nearest_neighbours_A": "1 Ag at 2.73, 3 Ag at 2.74", "height_over_the_clean_slab's_outermost_atom_A": 1.8, "most_displaced_atom_of_the_slab": "Ag, by 0.08 Å", "adatom's_Bader_charge_e": -0.58, "adatom's_Hirshfeld_moment_muB": 0.0, "change_in_the_work_function_eV": 0.25, "atoms_around_the_adatom_A": "Cl 0.00 0.00 0.00; Ag 1.48 1.48 -1.75; Ag 1.48 -1.49 -1.75; Ag -1.49 -1.48 -1.75; Ag -1.49 1.48 -1.75; Ag 0.00 0.00 -3.81"}, "saddle of the hop": {"energy_over_the_lowest_site_eV": 0.155, "place": "a bridge", "nearest_neighbours_A": "2 Ag at 2.52", "height_over_the_clean_slab's_outermost_atom_A": 2.07, "most_displaced_atom_of_the_slab": "Ag, by 0.12 Å", "adatom's_Bader_charge_e": -0.59, "adatom's_Hirshfeld_moment_muB": 0.0, "change_in_the_work_function_eV": 0.43, "adatom's_rough_share_of_the_motion_along_the_path": 0.98, "atoms_around_the_adatom_A": "Cl 0.00 0.00 0.00; Ag -1.54 0.00 -2.00; Ag 1.54 0.00 -2.00; Ag -1.45 2.91 -2.07; Ag -1.45 -2.91 -2.07; Ag 1.45 2.91 -2.07; Ag 1.45 -2.91 -2.07"}}, "clean_surface": {"work_function_eV": {"r²SCAN+rVV10": 4.29, "PBEsol": 4.39, "RPBE": 4.06}, "top_layer's_d_band_centre_from_the_Fermi_level_eV": {"r²SCAN+rVV10": {"Ag": -4.38}}}, "free_atom": {"moment_muB": {"r²SCAN+rVV10": 1.0, "PBEsol": 1.0, "RPBE": 1.0}}, "run_times": ["r²SCAN+rVV10 relaxation of a bulk metal in the DFT code (1 atoms): 8 s on 8 vCPUs (AMD EPYC).", "r²SCAN+rVV10 relaxation of a clean slab (80 atoms): 456 s on 16 vCPUs (AMD EPYC).", "search for sites and paths on the learned potential PET-MAD-S v1.6.0 (81 atoms): 146 s on 8 vCPUs (AMD EPYC).", "r²SCAN+rVV10 single points that steer the search in the DFT code (81 atoms): 16 s on one H100.", "search for sites and paths on the learned potential PET-MAD-S v1.6.0, corrected to the DFT points so far, 2 runs (81 atoms): 96 to 106 s each on 8 vCPUs (Intel Xeon).", "r²SCAN+rVV10 points that settle a minimum, and its search for lower states, in the DFT code (81 atoms): 47 s on one H100.", "r²SCAN+rVV10 points that settle a saddle, and its search for lower states, in the DFT code (81 atoms): 51 s on one H100.", "r²SCAN+rVV10 single point of a clean slab, with the search for lower states, in the DFT code (80 atoms): 440 s on 16 vCPUs (AMD EPYC).", "r²SCAN+rVV10 states of a free atom in the DFT code (1 atoms): 175 s on 8 vCPUs (AMD EPYC).", "r²SCAN+rVV10 single points for the adatom's vibrations in the DFT code, 2 runs (81 atoms): 25 to 42 s each on one H100.", "PBEsol relaxation of a bulk metal in the DFT code (1 atoms): 8 s on 8 vCPUs (AMD EPYC).", "PBEsol relaxation of a clean slab, 2 runs (80 atoms): 26 to 237 s each on 16 vCPUs (AMD EPYC).", "PBEsol single point of a clean slab, with the search for lower states, in the DFT code (80 atoms): 247 s on 16 vCPUs (AMD EPYC).", "PBEsol states of a free atom in the DFT code (1 atoms): 29 s on 8 vCPUs (AMD EPYC).", "PBEsol points that settle a minimum, and its search for lower states, in the DFT code (81 atoms): 29 s on one H100.", "PBEsol points that settle a saddle, and its search for lower states, in the DFT code (81 atoms): 33 s on one H100.", "RPBE relaxation of a bulk metal in the DFT code (1 atoms): 8 s on 8 vCPUs (AMD EPYC).", "RPBE relaxation of a clean slab, 2 runs (80 atoms): 24 to 261 s each on 16 vCPUs (AMD EPYC).", "RPBE single point of a clean slab, with the search for lower states, in the DFT code (80 atoms): 280 s on 16 vCPUs (AMD EPYC).", "RPBE states of a free atom in the DFT code (1 atoms): 31 s on 8 vCPUs (AMD EPYC).", "RPBE points that settle a minimum, and its search for lower states, in the DFT code (81 atoms): 36 s on one H100.", "RPBE points that settle a saddle, and its search for lower states, in the DFT code (81 atoms): 33 s on one H100."]}